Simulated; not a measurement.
{"formula": "NbGa2Al", "space_group": "I-4m2", "property": "optical response and colour of a metal", "method": {"name": "r²SCAN", "program": "dft", "known_error": "In our tests on 21 metals, its reflectance near 633 nm missed the measured one by 4 percentage points in the median, but by 19 to 28 in copper, TiN and AuAl₂, and in an earlier test by 38 in VN."}, "notes": ["The spectrum is that of independent particles, without local fields or spin–orbit coupling. The free electrons' damping isn't calculated, but taken as 0.1 eV. The transitions between bands are smeared by 0.1 eV, and their lifetimes, which would smooth peaks and dips, are left out.", "A reflectance is a flat surface's at normal incidence, and the colour is that of its mirror reflection in daylight. They and ε are means over polarisations. The film is free-standing and has that mean ε, and the sunlight is AM1.5G. The sphere is far smaller than the wavelength, and a value for a range is a mean over photon energy.", "The lowest plasmon is taken as the first energy at which ε₁ rises through zero with an ε₂ under 2, or under 5 if that zero is sharp. The strongest peak of energy loss can lie far higher. Over 8 eV ε₁ often grazes zero, so the plasmon can be many eV wide, and another zero could have counted. Its energy hasn't been tested against measurement."], "values": {"unscreened_plasma_energy_of_free_electrons_eV": 2.03, "least_unscreened_plasma_energy_over_polarisations_eV": 1.9, "polarisation_of_plasmon_and_onset": "none, as they are those of the mean ε", "lowest_plasmon_eV": 16.39, "interband_onset_eV": null, "reflectance_percent": {"450 nm": 55, "550 nm": 51, "633 nm": 53, "650 nm": 54}, "permittivity_at_633_nm": {"ε1": 21, "ε2": 27}, "interband_ε2": {"0.5 eV": 4.3, "0.75 eV": 8.7, "1 eV": 11, "1.25 eV": 12, "1.5 eV": 14, "2 eV": 27, "3 eV": 31, "5 eV": 19}, "colour_CIELAB": {"L*": 77, "a*": 3, "b*": -3, "C*": 4}, "sunlight_absorbed_by_an_opaque_piece_percent": 49, "daylight_through_a_10_nm_film_percent": 18, "width_of_hyperbolic_range_eV": 0.0, "absorption_of_a_small_sphere_in_water_um2_per_um3": {"400 to 700 nm": 5.7, "700 to 1350 nm": 1.7}, "mean_interband_ε2_from_800_to_2500_nm": 11}, "structure": {"cell": {"a": 3.796, "c": 8.698}, "sites": [["Nb", "2a", 0, 0, 0], ["Ga", "2b", 0, 0, 0.5], ["Ga", "2c", 0, 0.5, 0.25], ["Al", "2d", 0, 0.5, 0.75]], "relaxed_in": "r²SCAN", "starting_structure": "a calculated one from the Alexandria database"}, "ground_state": {"method": "r²SCAN", "program": "dft", "energy_above_hull_meV_per_atom": 0, "magnetic_order": "none"}, "notes_on_the_results": {"notes": ["The free electrons' plasma energy is 2.03 eV (2.1 across c and 1.9 along c). The mean ε₁ first rises through zero at 0.36 eV, but with an ε₂ of 12 that is too damped to count as a plasmon. The lowest zero that is sharp, or has little loss, is the plasmon at 16.39 eV.", "Up to 8 eV, the mean ε₂ of the transitions between bands has local peaks of 27 at 2.0 eV and 34 at 3.1 eV. It is already over 1 at 0.3 eV, the lowest energy that is looked at, so no onset is given. A clear window, in which it stays under 1 just above the plasmon, is looked for only where the plasmon lies under 5 eV.", "At 633 nm, by axis, ε is 22 + 19i across c and 20 + 44i along c. Depending on the polarisation, it reflects 49% across c and 62% along c, a contrast of 12 points by the unrounded values.", "The absorption of a small sphere of it in water has no strong, clear peak between 0.5 and 5 eV, but rises to 28 μm² per μm³ by 5 eV. The sphere's plasmon needs ε₁ near −3.5 and a small ε₂.", "From 3.85 eV to 4.18 eV, ε₁ is negative for one polarisation and positive for another, and that is the widest of several such stretches. But to count as hyperbolic it has to be larger in size than ε₂ in both, and no such range is 0.05 eV wide. Within that stretch it comes nearest at 3.96 eV, where ε is 1.8 + 26i across c and −1.5 + 20i along c."]}, "run_times": {"this_property": ["r²SCAN single point with independent-particle optics (4 atoms, 972 k-points, 25 empty bands, k·p interpolation between the k-points): 7.0 min on 4 vCPUs (AMD EPYC)."]}}